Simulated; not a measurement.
{"formula": "CuAuSi2", "space_group": "P2/m", "property": "Bader charges", "method": {"name": "r²SCAN, with Bader's analysis of the density", "program": "our DFT code", "known_error": "In our tests on over 100 crystals, our DFT code's and VASP's mean charges of an element differed by 0.01 e in the median, and by about 0.3 e at most, in perchlorates, where our DFT code's match a calculation with all the electrons."}, "notes": ["A Bader charge is not an oxidation state: in a salt it's usually smaller, and in an alloy it also counts how the atoms share the space.", "Our own script averages the atoms' charges, and gives any maximum of the density on a bond between two like atoms of a non-metal or metalloid to those atoms.", "Electrons between the atoms, as in an electride, count as an atom's unless the density has a maximum there.", "The values leave out spin–orbit coupling."], "structure": {"cell": {"a": 3.913, "b": 4.099, "c": 4.448, "beta": 105.36}, "sites": [["Cu", "1a", 0, 0, 0], ["Au", "1g", 0.5, 0, 0.5], ["Si", "2n", 0.313, 0.5, 0.1676]], "relaxed_in": "r²SCAN", "starting_structure": "a calculated one from the Alexandria database"}, "values": {"mean_charges_e": {"Cu": 0.1, "Au": -0.8, "Si": 0.35}, "mean_basin_volumes_Å3": {"Cu": 13.5, "Au": 24.1, "Si": 15.6}}, "ground_state": {"method": "r²SCAN", "program": "our DFT code", "energy_above_hull_meV_per_atom": 48, "magnetic_order": "none"}, "run_times": {"this_property": ["Our DFT code, r²SCAN single point with Bader charges (4 atoms, 2,912 k-points): 15 s on 16 vCPUs (AMD EPYC)."]}}